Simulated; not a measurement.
{"formula": "GaGeO3", "space_group": "P-31m", "property": "point defect", "of": {"defect": "C on O's site"}, "method": {"name": "r²SCAN supercell at one k-point, searched from several starting structures in PBEsol, corrected for its size, and set against HSE06's band edges", "program": "VASP 6.6.1, with our DFT code for the band edges and the permittivity, and pydefect 0.10.1 for the correction", "known_error": "Twenty-four acceptors' levels were 0.26 eV from measured ones on average, and mostly too deep; formation energies were 0.5 eV off for Schottky and Frenkel pairs, nearly all in halides, and a like calculation of neutral oxygen vacancies was 0.8 eV off."}, "notes": ["Charges from +4 to −2 were calculated, in a supercell of 80 atoms whose images lie 9.9 Å apart. There, at one mean-value k-point, away from Γ, VASP relaxed 23 defect structures with PBEsol, and then, with r²SCAN, the best at each charge that the defect held. A relaxation stops, often at its first step in the second functional, once it is predicted to gain under 4 meV more in the first or 8 meV in the second, and that gain is counted. One that runs out of steps may have up to 50 meV left. The size correction (after Kumagai and Oba) uses a static permittivity of 8.2 to 11.0 by axis.", "The remaining notes are on the crystal's structure and ground state.", "The gap in r²SCAN is typically 20 to 30% too narrow, by our tests."], "caution": "Some of these results are doubtful; see the notes after them.", "values": {"stable_charges": null, "transition_levels": null, "formation_energy_with_fermi_level_at_valence_band_top_eV": null, "formation_energy_with_fermi_level_in_mid_gap_eV": null}, "structure": {"cell": {"a": 4.956, "c": 5.845}, "sites": [["Ga", "2c", "1/3", "2/3", 0], ["Ge", "2e", 0, 0, 0.2933], ["O", "6k", 0.3378, 0, 0.1868]], "relaxed_in": "r²SCAN", "starting_structure": "a calculated one from the Alexandria database"}, "ground_state": {"method": "r²SCAN", "program": "our DFT code", "energy_above_hull_meV_per_atom": 44, "magnetic_order": "none"}, "notes_on_the_results": {"notes": ["The band edges are HSE06's, by our DFT code, 3.9 eV apart. Aligned by the mean electrostatic potential, HSE06's valence-band top lies 0.60 eV below r²SCAN's, and its conduction-band bottom 0.32 eV above r²SCAN's, whose gap is 3.01 eV with the supercell's settings. Unless it is said below, a deep level stays put while those edges move, so its depth changes by that edge's shift.", "The defect's levels aren't settled, since at a charge of +4 the whole cell rearranged. Started from the same rearrangement, the perfect supercell gains nothing that matters in PBEsol, so the rearrangement is the defect's own, and reaches too far for this cell.", "The study goes on without counting those runs of the defect, so none of the numbers below is settled. As the Fermi level rises through the gap, the defect's charge goes from +3 to +2, then +1, then 0, then −1, then −2. (+3/+2) lies 0.68 eV above the valence-band top and 3.24 eV below the conduction-band bottom. (+2/+1) lies 1.57 eV above the valence-band top and 2.36 eV below the conduction-band bottom. (+1/0) lies 1.62 eV above the valence-band top and 2.31 eV below the conduction-band bottom. (0/−1) lies 2.35 eV above the valence-band top and 1.58 eV below the conduction-band bottom. (−1/−2) lies 3.67 eV above the valence-band top and 0.26 eV below the conduction-band bottom.", "At a charge of −2, it has 2 Ge at 1.82 to 2.06 Å and 2 Ga at 1.91 Å, where O had 1 Ge at 1.79 Å and 2 Ga at 1.97 Å, and lies 0.7 Å off the site. At a charge of −1, with one unpaired electron and 72% of the atoms' spin on one C, it has 1 Ge at 1.84 Å and 2 Ga at 1.92 Å, where O had 1 Ge at 1.79 Å and 2 Ga at 1.97 Å. At a charge of 0, it has 1 O at 1.54 Å, 2 Ga at 1.87 to 1.99 Å and 1 Ge at 1.89 Å, where O had 1 Ge at 1.79 Å and 2 Ga at 1.97 Å, and lies 0.7 Å off the site. At a charge of +1, with one unpaired electron and 54% of the atoms' spin on one C, it has 1 O at 1.46 Å, 1 Ge at 1.93 Å and 2 Ga at 1.96 to 2.15 Å, where O had 1 Ge at 1.79 Å and 2 Ga at 1.97 Å, and lies 0.8 Å off the site. At a charge of +2, it has 3 O at 1.42 to 1.46 Å and 1 Ga at 1.99 Å, where O had 1 Ge at 1.79 Å and 2 Ga at 1.97 Å (of which 1 Ga is now 2.90 Å away and 1 Ge is now 3.68 Å away), and lies 2.4 Å off the site, and one Ga atom has moved 1.2 Å off its site.", "Formation energy, not settled: 4.87 eV with the Fermi level in mid-gap (1.00 eV at the valence-band top and 3.04 eV at the conduction-band bottom), under the conditions of growth that favour the defect most, with chemical potentials, counted from the elements at 0 K, of 0.00 eV for C and −2.73 eV for O, in equilibrium with elemental C, elemental Ge and solid GeO₂ from the Materials Project. These energies put the crystal 44 meV per atom above its competing phases of other formulas, so it is taken as level with them, which narrows the chemical potentials' range or fixes them.", "At a charge of +1 the defect can capture an electron from the conduction-band bottom, which frees 2.31 eV. Its luminescence isn't settled, since its levels aren't, so these numbers are only for information. The atoms then move, by 2.7 amu^½ Å in mass-weighted distance, and give 1.17 eV to phonons, so the emission peaks at 1.14 eV. Of that relaxation, 0.31 eV is the correction for the cell's size, mostly for the ions' polarisation beyond it. The motion and its forces are only those within the cell. By the forces that set off that motion, the phonons' mean energy is 71 meV, and so the Huang–Rhys factor is 17. That makes the band 0.68 eV wide at half its height in the cold, and 0.72 eV at 300 K. The two states' parabolas cross 0.28 eV up, which is the classical barrier to capture without light. Any error in HSE06's gap passes into these energies.", "At a charge of +4 at least one starting structure didn't settle, or rearranged the whole cell, and is left out. That near the conduction-band bottom, and at so high a charge, (−1/−2) may not lie in the gap at all, given the error of the correction for the cell's size.", "These further numbers aren't settled. Another state at a charge of +4 isn't counted, since the whole cell rearranged. If it is counted, then by r²SCAN's own states, at +4, +3, +2, +1, 0, −1 and −2, (+4/+1) lies 1.60 eV above the valence-band top.", "At a charge of +2 it has moved so far that it is really an interstitial beside a vacancy. Only the nearest neighbours are listed, so longer bonds may be left out."]}, "run_times": {"this_property": ["Our DFT code, r²SCAN single point (10 atoms, 81 k-points): 6 s on 4 vCPUs (Intel Xeon Platinum 8259CL).", "Our DFT code, HSE06 single point with band energies (10 atoms, 81 k-points, bands at 2 k-points): 30 s on 16 vCPUs (AMD EPYC).", "Our DFT code, r²SCAN single point with band energies (10 atoms, 180 k-points, bands at 4 k-points): 7 s on 4 vCPUs (AMD EPYC).", "Our DFT code, r²SCAN DFPT Γ-point phonons, permittivity and Born charges with their ground state (10 atoms, 81 k-points, further k-points of its own for the field's response): 43 s on 4 vCPUs (AMD EPYC 9R45).", "pydefect, finite-size charge corrections, 51 runs: 2 to 5 s each on 4 vCPUs, summing to 2.0 min.", "Its runs, timed or not, include those on the perfect crystal, and any on an element, but not those behind its hull of competing phases."]}}